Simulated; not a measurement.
{"formula": "MgO", "space_group": "Fm-3m", "property": "a dopant's or impurity's charge states, levels and formation energy", "of": {"defect": "Sb on Mg's site"}, "series": ["Guests on Mg's site in MgO (Fm-3m)", "Sb on Mg's site in different crystals"], "results": {"r²SCAN": {"method": {"name": "r²SCAN supercell at one k-point, searched from several starting structures in PBEsol, corrected for its size, and set against HSE06's band edges, with the energies of the states that are stable or nearly so from a larger supercell of 160 atoms", "program": "VASP 6.6.1 for the supercells and the alignment of the band edges, and our DFT code for the host's permittivities, gap in HSE06 and competing phases, with our own scripts for the search, the relaxations and the size correction", "known_error": "As it's run here, against 16 measured levels of s and p elements on a site (12 in Si or Ge), this method was 0.09 eV off on average, or 7% of the gap (34% at worst), where guessing mid-gap is 31% off. That passed our mark. It gave no value for 2 more. The tests of the method as it's run here weren't blind: the calculation, and our rules for which values count, were refined after results on those cases had been seen, though nothing was fitted to them. Formation energies were checked only for 8 interstitial 3d metals in Si, and were 0.43 eV (16%) from measured ones on average, and mostly too low.", "formation_energies": "They are VASP's, all raised by 0.07 eV, which is our DFT code's difference from it on single points at a charge of +1, each with its own elements. That is because VASP's PAW files here are lighter. At a charge of +3 the shifted energy still lies about 0.12 eV above our DFT code's."}, "values": {"host_band_gap_in_HSE06_eV": 6.54, "stable_charges": [3, 1, 0, -1], "transition_levels": [{"charges": "+3/+1", "above_valence_band_eV": 3.04, "below_conduction_band_eV": 3.5}, {"charges": "+1/0", "above_valence_band_eV": 5.98, "below_conduction_band_eV": 0.55}, {"charges": "0/-1", "above_valence_band_eV": 6.16}], "formation_energy_with_fermi_level_at_valence_band_top_eV": {"+3": -5.79, "+2": -2.56, "+1": 0.29, "0": 6.28, "-1": 12.44}, "formation_energy_with_fermi_level_in_mid_gap_eV": 3.56, "growth_for_these_energies": {"favours_the_defect": "most", "chemical_potentials_from_elements_at_0_K_eV": {"Sb": 0.0, "Mg": -3.47}, "in_equilibrium_with": ["elemental Sb", "solid MgSb₂O₄ from the Materials Project"]}, "unpaired_electrons": {"+3": 0, "+1": 0, "0": 1, "-1": 0}, "capture_of_a_carrier": {"charge_before": 3, "captures": "electron", "zero_phonon_line_eV": 3.31, "relaxation_energy_eV": 1.73, "mean_phonon_energy_meV": 76, "huang_rhys_factor": 22.7, "classical_barrier_to_nonradiative_capture_eV": 0.36, "emission_peak_if_radiative_eV": 1.58, "emission_width_at_300_K_eV": 0.9}}, "bader_charges": {"method": "Bader's partition of r²SCAN's density in our DFT code, on VASP's structures and spins, in units of e. They are usually much smaller than formal charges.", "by_the_cell's_charge": {"+3": {"guest": 3.04, "atom_that_it_replaces": 1.74, "nearest_neighbours": [{"element": "O", "count": 6, "mean_charge": -1.55, "in_the_perfect_crystal": -1.74}]}, "+1": {"guest": 1.87, "atom_that_it_replaces": 1.74, "nearest_neighbours": [{"element": "O", "count": 6, "mean_charge": -1.63, "in_the_perfect_crystal": -1.74}]}, "0": {"guest": 1.21, "atom_that_it_replaces": 1.74, "nearest_neighbours": [{"element": "O", "count": 6, "mean_charge": -1.65, "in_the_perfect_crystal": -1.74}]}, "−1": {"guest": 0.55, "atom_that_it_replaces": 1.74, "nearest_neighbours": [{"element": "O", "count": 6, "mean_charge": -1.67, "in_the_perfect_crystal": -1.74}]}}}, "second_code": {"method": "Our DFT code repeated the stable states in r²SCAN as single points on VASP's structures and spins, with its own PAW files and its own energies of the elements. It then searched each for a lower electronic state, with the spin free and the atoms held. The structures, the band edges, any change in a larger supercell and any hydrogen-like estimate are taken from the first calculation, so those aren't checked.", "levels_above_valence_band": {"(+3/+1)": {"VASP_eV": 3.04, "dft_eV": 3.1, "difference_as_percent_of_the_gap": 0.9}, "(+1/0)": {"VASP_eV": 5.98, "dft_eV": 5.98, "difference_as_percent_of_the_gap": 0.0}, "(0/−1)": {"VASP_eV": 6.16, "dft_eV": 6.14, "difference_as_percent_of_the_gap": -0.3}}, "formation_energy_from_the_elements_in_mid_gap": {"VASP_eV": 6.96, "dft_eV": 7.03, "difference_as_percent": 1.0}, "search_by_charge": {"+3": "It found no state more than 0.05 eV lower.", "+1": "It found no state more than 0.05 eV lower.", "0": "It found no state more than 0.05 eV lower.", "−1": "It found no state more than 0.05 eV lower."}}, "g0w0": {"method": "Our DFT code ran G₀W₀ from r²SCAN, without spin–orbit coupling, on the host's own cell, with a k-mesh of 5×5×5, and on the defect's closed shells, with the supercell's 78 sites and one k-point. A closed shell's quasiparticle gives the level with the atoms held, and our own code corrects that for the cell's size, taking its charge as a point. VASP's energy of the relaxation that follows is added where an electron leaves, and subtracted where one arrives. A level that takes several electrons at once is the mean of its steps. These levels weren't converged in the cell's size or checked against measurements, and a d or f level can depend strongly on the functional from which G₀W₀ starts.", "host's_gap_eV": 8.15, "levels": {"(+3/+1)": {"r²SCAN's_level_as_percent_of_HSE06's_gap": 47, "G₀W₀'s_level_above_its_valence_band_eV": 3.74, "as_percent_of_its_gap": 46, "steps": [{"from_charge": 3, "to_charge": 2, "G₀W₀'s_level_with_the_atoms_held_eV": 5.59, "r²SCAN's_relaxation_energy_eV": 1.73, "change_in_a_larger_supercell_eV": 0.14}, {"from_charge": 1, "to_charge": 2, "G₀W₀'s_level_with_the_atoms_held_eV": 2.19, "r²SCAN's_relaxation_energy_eV": 1.24, "change_in_a_larger_supercell_eV": 0.05}]}, "(+1/0)": {"r²SCAN's_level_as_percent_of_HSE06's_gap": 92, "G₀W₀'s_level_above_its_valence_band_eV": 6.87, "as_percent_of_its_gap": 84, "steps": [{"from_charge": 1, "to_charge": 0, "G₀W₀'s_level_with_the_atoms_held_eV": 8.14, "r²SCAN's_relaxation_energy_eV": 1.27}]}, "(0/−1)": {"r²SCAN's_level_as_percent_of_HSE06's_gap": 94, "G₀W₀'s_level_above_its_valence_band_eV": 6.84, "as_percent_of_its_gap": 84, "steps": [{"from_charge": -1, "to_charge": 0, "G₀W₀'s_level_with_the_atoms_held_eV": 5.36, "r²SCAN's_relaxation_energy_eV": 1.47, "change_in_a_larger_supercell_eV": 0.01}]}}}}, "HSE06": {"method": {"name": "HSE06 supercell at one k-point, with the atoms relaxed from where r²SCAN left them after a search in PBEsol, and corrected for its size, with r²SCAN's changes of energy in a larger supercell of 160 atoms", "program": "Our DFT code, after the semilocal runs in VASP 6.6.1, with our own scripts for the search, the relaxations and the size correction", "known_error": "As it's run here, against 18 measured levels of s and p elements on a site (13 in Si or Ge), this method was 0.08 eV off on average, or 9% of the gap (36% at worst), and mostly too high, where guessing mid-gap is 32% off. That passed our mark. The tests of the method as it's run here weren't blind: the calculation, and our rules for which values count, were refined after results on those cases had been seen, though nothing was fitted to them."}, "values": {"host_band_gap_eV": 6.54, "stable_charges": [3, 1, 0, -1], "transition_levels": [{"charges": "+3/+1", "above_valence_band_eV": 3.07, "below_conduction_band_eV": 3.46}, {"charges": "+1/0", "above_valence_band_eV": 5.92, "below_conduction_band_eV": 0.62}, {"charges": "0/-1", "above_valence_band_eV": 5.96, "below_conduction_band_eV": 0.58}]}}, "DD-RSH-CAM": {"method": {"name": "DD-RSH-CAM supercell at one k-point, with the atoms relaxed from where r²SCAN left them after a search in PBEsol, and corrected for its size, with r²SCAN's changes of energy in a larger supercell of 160 atoms", "program": "Our DFT code, after the semilocal runs in VASP 6.6.1, with our own scripts for the search, the relaxations and the size correction", "known_error": "As it's run here, against 16 measured levels of s and p elements on a site (13 in Si or Ge), this method was 0.10 eV off on average, or 10% of the gap (42% at worst), and mostly too high, where guessing mid-gap is 31% off. That passed our mark. It gave no value for 2 more. The tests of the method as it's run here weren't blind: the calculation, and our rules for which values count, were refined after results on those cases had been seen, though nothing was fitted to them."}, "values": {"host_band_gap_eV": 8.53, "stable_charges": [3, 1, -1], "further_charges_may_be_stable": true, "transition_levels": [{"charges": "+3/+1", "above_valence_band_eV": 4.74, "below_conduction_band_eV": 3.78}, {"charges": "+1/-1", "above_valence_band_eV": 7.22, "below_conduction_band_eV": 1.31}]}}}, "formation_energy_from_the_elements_in_mid_gap": {"about": "The guest comes from its element at 0 K, and any atom that it replaces returns to its own, so no compound limits their chemical potentials. The Fermi level is in the middle of HSE06's gap, and each method has its own lowest charge there. The elements have r²SCAN's structures and magnetic orders in each method, but for weak moments and moves worth under 0.05 eV, and any change that r²SCAN found in a larger supercell is added in each. Unless it's noted otherwise, the r²SCAN and rev-vdW-DF2 values are VASP's, shifted by our DFT code's difference from it on single points in r²SCAN. The HSE06 value comes from the same code and supercells as its levels, with no dispersion forces. The rev-vdW-DF2 value comes from single points in VASP on r²SCAN's structures and spins, at each charge within 0.5 eV of the lowest in r²SCAN. HSE06's and rev-vdW-DF2's formation energies haven't been checked against measurements.", "r²SCAN": {"program": "VASP, shifted towards our DFT code", "charge": 1, "energy_eV": 7.03}, "HSE06": {"program": "our DFT code", "charge": 1, "energy_eV": 6.97, "by_charge_with_fermi_level_at_valence_band_top_eV": {"+3": -2.45, "+1": 3.7, "0": 9.62, "−1": 15.58}}, "rev-vdW-DF2": {"program": "VASP, shifted towards our DFT code", "charge": 1, "energy_eV": 6.58}, "agreement": {"on_the_sign": "they agree", "spread_eV": 0.45, "spread_as_percent_of_the_mean_size": 7}}, "explaining_quantities": {"about": "These are for the first supercell, and the charges that came out stable, except those whose energy is only an estimate. Each functional relaxes from the last one's structure, and stops once it's predicted to gain under 8 meV more (16 in r²SCAN, after its first step), so distances may be a few hundredths of an Å off its own minimum, or still the last one's. One k-point can split bonds that should be equal, by as much as 6% for a soft centre in a narrow gap, and so a splitting of that size doesn't show a real distortion. A guest's move off its site may be false too. Orbitals are Kohn–Sham ones at the supercell's one k-point, which misses the band edges, and count from that functional's own valence-band top with no correction for the cell's charge, so they aren't transition levels. The nearest atoms needn't all be bonded.", "host_band_edges_on_r²SCAN's_structure_with_the_mean_potentials_aligned": {"r²SCAN": {"valence_band_top_eV": 0.0, "conduction_band_bottom_eV": 5.66}, "HSE06": {"valence_band_top_eV": -0.84, "conduction_band_bottom_eV": 5.7}}, "host_static_permittivity_in_r²SCAN_principal_values": [9.8, 9.8, 9.8], "r²SCAN": {"moments_and_shares": "within VASP's atomic spheres", "nearest_atoms_of_the_replaced_atom_Å": {"O": [2.1, 2.1, 2.1, 2.1, 2.1, 2.1]}, "by_charge": {"+3": {"nearest_atoms_Å": {"O": [1.99, 1.99, 1.99, 1.99, 1.99, 2.0]}, "guest_off_its_site_Å": 0.01, "largest_move_of_a_host_atom_Å": 0.11, "the_cell's_moment_μB": 0, "highest_filled_orbital": {"eV": -0.37, "percent_on_the_guest": 0}, "lowest_empty_orbital": {"eV": 4.1, "percent_on_the_guest": 36}}, "+1": {"no_atom_moved_in_this_functional": true, "nearest_atoms_Å": {"O": [2.22, 2.22, 2.22, 2.22, 2.22, 2.22]}, "guest_off_its_site_Å": 0.0, "largest_move_of_a_host_atom_Å": 0.12, "the_cell's_moment_μB": 0, "highest_filled_orbital": {"eV": 2.15, "percent_on_the_guest": 30}, "lowest_empty_orbital": {"eV": 6.08, "percent_on_the_guest": 29}}, "0": {"nearest_atoms_Å": {"O": [2.28, 2.29, 2.3, 2.31, 2.34, 2.36]}, "guest_off_its_site_Å": 0.02, "largest_move_of_a_host_atom_Å": 0.28, "the_cell's_moment_μB": 1, "moment_on_the_guest_μB": 0.26, "highest_filled_orbital": {"eV": 4.59, "percent_on_the_guest": 38}, "lowest_empty_orbital": {"eV": 5.8, "percent_on_the_guest": 36}}, "-1": {"nearest_atoms_Å": {"O": [2.21, 2.21, 2.21, 2.58, 2.6, 2.63], "Mg": [2.72, 2.72, 2.73]}, "guest_off_its_site_Å": 0.4, "largest_move_of_a_host_atom_Å": 0.4, "the_cell's_moment_μB": 0, "highest_filled_orbital": {"eV": 4.47, "percent_on_the_guest": 40}, "lowest_empty_orbital": {"eV": 6.11, "percent_on_the_guest": 38}}}}, "HSE06": {"moments_and_shares": "Hirshfeld's and Voronoi's, in our DFT code", "nearest_atoms_of_the_replaced_atom_Å": {"O": [2.1, 2.1, 2.1, 2.1, 2.1, 2.1]}, "by_charge": {"+3": {"nearest_atoms_Å": {"O": [1.98, 1.98, 1.98, 1.98, 1.98, 1.98]}, "guest_off_its_site_Å": 0.01, "largest_move_of_a_host_atom_Å": 0.12, "the_cell's_moment_μB": 0, "highest_filled_orbital": {"eV": -0.39, "percent_on_the_guest": 0}, "lowest_empty_orbital": {"eV": 5.45, "percent_on_the_guest": 25}}, "+1": {"nearest_atoms_Å": {"O": [2.21, 2.21, 2.21, 2.21, 2.21, 2.22]}, "guest_off_its_site_Å": 0.0, "largest_move_of_a_host_atom_Å": 0.11, "the_cell's_moment_μB": 0, "highest_filled_orbital": {"eV": 2.58, "percent_on_the_guest": 27}, "lowest_empty_orbital": {"eV": 7.11, "percent_on_the_guest": 17}}, "0": {"nearest_atoms_Å": {"O": [2.27, 2.28, 2.29, 2.3, 2.33, 2.35]}, "guest_off_its_site_Å": 0.02, "largest_move_of_a_host_atom_Å": 0.27, "the_cell's_moment_μB": 1, "moment_on_the_guest_μB": 0.39, "highest_filled_orbital": {"eV": 5.12, "percent_on_the_guest": 34}, "lowest_empty_orbital": {"eV": 6.82, "percent_on_the_guest": 28}}, "-1": {"nearest_atoms_Å": {"O": [2.2, 2.2, 2.21, 2.57, 2.59, 2.62], "Mg": [2.72, 2.72, 2.74]}, "guest_off_its_site_Å": 0.42, "largest_move_of_a_host_atom_Å": 0.4, "the_cell's_moment_μB": 0, "highest_filled_orbital": {"eV": 4.82, "percent_on_the_guest": 35}, "lowest_empty_orbital": {"eV": 7.16, "percent_on_the_guest": 26}}}}, "DD-RSH-CAM": {"moments_and_shares": "Hirshfeld's and Voronoi's, in our DFT code", "nearest_atoms_of_the_replaced_atom_Å": {"O": [2.1, 2.1, 2.1, 2.1, 2.1, 2.1]}, "by_charge": {"+3": {"nearest_atoms_Å": {"O": [1.97, 1.97, 1.97, 1.97, 1.97, 1.97]}, "guest_off_its_site_Å": 0.0, "largest_move_of_a_host_atom_Å": 0.14, "the_cell's_moment_μB": 0, "highest_filled_orbital": {"eV": -0.4, "percent_on_the_guest": 0}, "lowest_empty_orbital": {"eV": 7.93, "percent_on_the_guest": 21}}, "+1": {"nearest_atoms_Å": {"O": [2.21, 2.21, 2.21, 2.21, 2.22, 2.22]}, "guest_off_its_site_Å": 0.0, "largest_move_of_a_host_atom_Å": 0.11, "the_cell's_moment_μB": 0, "highest_filled_orbital": {"eV": 3.12, "percent_on_the_guest": 29}, "lowest_empty_orbital": {"eV": 9.16, "percent_on_the_guest": 16}}, "-1": {"nearest_atoms_Å": {"O": [2.17, 2.18, 2.19, 2.63, 2.65, 2.68], "Mg": [2.7, 2.71]}, "guest_off_its_site_Å": 0.49, "largest_move_of_a_host_atom_Å": 0.41, "the_cell's_moment_μB": 0, "highest_filled_orbital": {"eV": 5.14, "percent_on_the_guest": 38}, "lowest_empty_orbital": {"eV": 9.19, "percent_on_the_guest": 25}}}}}, "structure": {"host": {"relaxed_in": "r²SCAN", "relaxed_by": "our DFT code", "cell": {"a": 4.204}, "sites": [["Mg", "4a", 0, 0, 0], ["O", "4b", 0.5, 0.5, 0.5]], "starting_structure": "a measured one from the Crystallography Open Database"}, "defect_in_r²SCAN": {"supercell_vectors_Å": [[-6.306, 4.204, 6.306], [-6.306, -6.306, 4.204], [6.306, 4.204, 6.306]], "the_16_nearest_atoms_from_the_guest_by_charge_Å": {"+3": [["O", 1.99, 0.0, 0.0], ["O", -0.01, -1.99, 0.0], ["O", -0.01, 0.01, 1.99], ["O", -0.01, 1.99, 0.0], ["O", -0.01, 0.0, -1.99], ["O", -2.0, 0.0, 0.0], ["Mg", -0.01, -2.17, 2.16], ["Mg", 2.17, -2.17, 0.0], ["Mg", 2.17, 0.01, 2.17], ["Mg", -0.01, -2.16, -2.18], ["Mg", -0.01, 2.17, 2.17], ["Mg", 2.17, 0.0, -2.17], ["Mg", 2.17, 2.18, 0.0], ["Mg", -0.01, 2.18, -2.17], ["Mg", -2.18, -2.17, 0.0], ["Mg", -2.18, 0.01, 2.17]], "+1": [["O", 0.0, -2.22, 0.0], ["O", 0.0, 0.0, -2.22], ["O", 0.0, 0.0, 2.22], ["O", 0.0, 2.22, 0.0], ["O", -2.22, 0.0, 0.0], ["O", 2.22, 0.0, 0.0], ["Mg", 0.0, -2.15, 2.15], ["Mg", 0.0, 2.15, -2.15], ["Mg", 0.0, 2.16, 2.15], ["Mg", 0.0, -2.15, -2.15], ["Mg", 2.16, -2.15, 0.0], ["Mg", 2.16, 0.0, 2.15], ["Mg", -2.16, -2.15, 0.0], ["Mg", -2.16, 0.0, 2.15], ["Mg", 2.16, 2.15, 0.0], ["Mg", -2.16, 0.0, -2.15]], "0": [["O", -0.08, -0.1, 2.28], ["O", 2.29, -0.11, -0.08], ["O", 0.04, 0.07, -2.3], ["O", -2.31, 0.07, 0.04], ["O", -0.11, 2.33, -0.11], ["O", 0.07, -2.36, 0.07], ["Mg", -0.02, 2.1, 2.09], ["Mg", 2.09, 2.1, -0.02], ["Mg", 2.11, -0.02, 2.1], ["Mg", 0.0, -2.13, -2.11], ["Mg", -2.11, -2.13, 0.0], ["Mg", -2.13, -0.01, -2.13], ["Mg", -2.18, -0.01, 2.14], ["Mg", 2.15, -0.02, -2.17], ["Mg", -0.01, -2.18, 2.14], ["Mg", -0.02, 2.15, -2.17]], "-1": [["O", -0.41, -0.42, 2.13], ["O", -0.45, 2.12, -0.43], ["O", 2.13, -0.44, -0.4], ["O", -0.18, -0.19, -2.57], ["O", -2.59, -0.19, -0.17], ["O", -0.18, -2.61, -0.17], ["Mg", -0.19, 1.91, 1.93], ["Mg", 1.93, 1.9, -0.18], ["Mg", 1.93, -0.19, 1.92], ["Mg", -0.25, 1.88, -2.41], ["Mg", 1.9, -0.26, -2.4], ["Mg", -2.41, -0.26, 1.9], ["Mg", -0.25, -2.42, 1.89], ["Mg", -2.42, 1.89, -0.25], ["Mg", 1.89, -2.42, -0.24], ["Mg", -2.29, -0.22, -2.27]]}}}, "notes": {"on all the methods": ["Charges from +3 to −1 were calculated, in a supercell of 78 atoms whose images lie 9.9 Å apart. There, at one mean-value k-point, away from Γ, VASP relaxed 39 defect structures with PBEsol, and then, with r²SCAN, the best at each charge that the defect held. A relaxation stops, often at its first step in the second functional, once it is predicted to gain under 4 meV more in the first or 8 meV in the second (16 after its first step), and that gain is counted. One that runs out of steps may have up to 50 meV left. The size correction (after Kumagai and Oba) uses a static permittivity of 9.8. Of the structures in PBEsol, 20 began from random distortions, at charges of +3, +2, +1, 0 and −1. Where PBEsol left other forms near the best there, the lowest few were relaxed in r²SCAN too. Last, two in PBEsol began from the best structure of a nearby charge. That stage found no clearly lower state that is counted.", "Only the nearest neighbours are listed, so longer bonds may be left out.", "Every value leaves out spin–orbit coupling, which in r²SCAN hardly changes the host's gap.", "The host was relaxed with its symmetry kept. On a coarser k-mesh that both codes took, VASP's gap with the supercell's PAW files differs from our DFT code's in HSE06 by −0.033 eV (−0.5%), and in DD-RSH-CAM by −0.105 eV (−1.2%). The conduction-band bottom is set by our DFT code's gap, so depths below it from VASP's cells would change by as much against VASP's own.", "DD-RSH-CAM's share of exact exchange comes from the electronic permittivity in r²SCAN, and wasn't made self-consistent. Fitted to the screening in the random-phase approximation on r²SCAN's bands, its inverse range is 1.47 Å⁻¹.", "The search can still miss a lower structure. In 91 settled defects of a random sample, twelve further random starting structures at each charge that they held lowered the least energy at some Fermi level by over 0.1 eV in 11, in r²SCAN's first supercell. The median of those falls was 0.4 eV (17% of the gap), and the largest 1.9 eV. Counting unstable charges too, 27 of 424 states fell by over 0.1 eV. This record's values include no such further random structures.", "To scale any error here, 0.1 eV is 1.5% of this crystal's gap in HSE06. The tests and other runs of ours that the methods' notes cite mostly used earlier builds of the programs."], "on r²SCAN": ["Aligned by the mean electrostatic potential, HSE06's valence-band top lies 0.84 eV below r²SCAN's, and its conduction-band bottom 0.04 eV above r²SCAN's, whose gap is 5.66 eV with the supercell's settings. Unless it is said below, a deep level stays put while those edges move, so its depth changes by that edge's shift.", "With r²SCAN, VASP also relaxed the states that are stable or nearly so in a larger supercell, of 160 atoms whose images lie 12.6 Å apart, and corrected them likewise. That changed their energies by −0.25 eV at +3, −0.11 eV at +2, −0.06 eV at +1, −0.06 eV at 0 and −0.04 eV at −1. The results include those changes, while the structures and the relaxation that follows a capture are the first cell's. Any other charge takes the change of the nearest one that was repeated. Counting from the valence-band top, the first cell alone gave (+3/+1) at 2.95 eV; (+1/0) at 5.98 eV; (0/−1) at 6.15 eV.", "The level (+3/+1) takes more than one electron at once (negative U), and there the charge +2 lies 0.19 eV higher.", "At a charge of +3, it has 6 O at 1.99 Å, where Mg had 6 O at 2.10 Å. At a charge of +1, it has 6 O at 2.22 Å, where Mg had 6 O at 2.10 Å. At a charge of 0, with one unpaired electron and 40% of the atoms' spin on one Sb, it has 6 O at 2.28 to 2.36 Å, where Mg had 6 O at 2.10 Å. At a charge of −1, it has 6 O at 2.21 to 2.63 Å, where Mg had 6 O at 2.10 Å, and lies 0.4 Å off the site.", "At a charge of +3 the defect can capture an electron from the conduction-band bottom, which frees 3.31 eV. The atoms then move, by 1.4 amu^½ Å in mass-weighted distance, and give 1.73 eV to phonons, so the emission peaks at 1.58 eV. Of that relaxation, 0.49 eV is the correction for the cell's size, mostly for the ions' polarisation beyond it. The motion and its forces are only those within the cell. By the forces that set off that motion, the phonons' mean energy is 76 meV, and so the Huang–Rhys factor is 23. That makes the band 0.85 eV wide at half its height in the cold, and 0.90 eV at 300 K. The two states' parabolas cross 0.36 eV up, which is the classical barrier to capture without light. Any error in HSE06's gap passes into these energies. This capture is at the level (+3/+2), 3.23 eV above the valence-band top and 3.31 eV below the conduction-band bottom. That isn't among the levels above, since the state at a charge of +2 misses being stable by 0.19 eV where it comes nearest. In that state, with one unpaired electron, it has 6 O at 2.12 Å, where Mg had 6 O at 2.10 Å. Stiff modes rule the phonons' mean energy, so the Huang–Rhys factor is a lower bound. In our tests of an earlier version of this method in GaN, emission peaks were 0.15 to 0.9 eV too low, or 4 to 26% of its gap.", "O₂ is taken as no richer than at 1000 K and 1 bar, and all else is at 0 K. With the Fermi level less than 1.93 eV above the valence-band top its energy is below zero, so it would form until it had pushed the Fermi level back.", "The size correction reaches 3.0 eV in the first supercell, so the energy at a charge of +3 and +2 is less sure. The charge 0 is stable by only 0.09 eV, which is within this method's error, so it may not be stable at all. HSE06 often makes so wide a gap too narrow, by a few tenths of an eV or, in the widest, by over 2 eV, so levels may lie further from one edge or both than is given, and one just inside the true gap may be missed. The edges' error also passes into the formation energies of charged states, and of those with a shallow or localised carrier.", "The chemical potentials rest on energies at 0 K in r²SCAN, by our DFT code, of the elements, the host and any competing phases, each relaxed within its symmetry and searched for lower magnetic states in small cells. Those phases were picked from lists of known and predicted crystals by earlier calculations and learned potentials' estimates, so one may have been missed. Unmeasured cells that seem to be only the host with a little of the guest weren't counted."], "on HSE06": ["Our DFT code then relaxed the perfect cell and five of the defect's structures in HSE06, on the same lattice. The perfect cell's atoms hardly moved. The valence-band top is the perfect cell's highest level, moved by HSE06's step from its k-point to the true top, and the gap of 6.5 eV is HSE06's by our DFT code.", "At each structure's end our DFT code searched for a lower electronic state, with the net spin free. The atoms were held in that search, so it can miss a state that is lower only once they have moved. For the states that count it found none more than 0.03 eV lower.", "With r²SCAN, VASP also relaxed the states that are stable or nearly so in a larger supercell, of 160 atoms whose images lie 12.6 Å apart, and corrected them likewise. That changed their energies by −0.25 eV at +3, −0.11 eV at +2, −0.06 eV at +1, −0.06 eV at 0 and −0.04 eV at −1. HSE06 wasn't run in that cell, and its energies at those charges are given the same changes. Any other charge takes the change of the nearest one that was repeated.", "As the Fermi level rises through the gap, the defect's charge goes from +3 to +1, then 0, then −1. (+3/+1) lies 3.07 eV above the valence-band top and 3.46 eV below the conduction-band bottom. It takes more than one electron at once (negative U), and there the charge +2 lies 0.25 eV higher. (+1/0) lies 5.92 eV above the valence-band top and 0.62 eV below the conduction-band bottom. (0/−1) lies 5.96 eV above the valence-band top and 0.58 eV below the conduction-band bottom.", "Counting from the valence-band top, the study from r²SCAN's energies, in the same gap, has (+3/+1) at 3.04 eV; (+1/0) at 5.98 eV; (0/−1) at 6.16 eV.", "At a charge of +3, it has 6 O at 1.98 Å, where Mg had 6 O at 2.10 Å. At a charge of +1, it has 6 O at 2.21 Å, where Mg had 6 O at 2.10 Å. At a charge of 0, with one unpaired electron and 39% of the atoms' spin on one Sb, it has 6 O at 2.27 to 2.35 Å, where Mg had 6 O at 2.10 Å. At a charge of −1, it has 6 O at 2.20 to 2.62 Å, where Mg had 6 O at 2.10 Å, and lies 0.4 Å off the site.", "The defect's own relaxation in HSE06 gained 0.01 eV at +3, 0.01 eV at +2, 0.00 eV at +1, 0.02 eV at 0 and 0.02 eV at −1.", "The following capture's numbers are only for information, and aren't settled, since one of its two states isn't counted as stable. At a charge of +2 the defect can capture a hole from the valence-band top, which frees 3.33 eV. Of that relaxation, 0.50 eV is the correction for the cell's size, mostly for the ions' polarisation beyond it. The motion and its forces are only those within the cell. By the forces that set off that motion, the phonons' mean energy is 74 meV, and so the Huang–Rhys factor is 23. That makes the band 0.84 eV wide at half its height in the cold, and 0.89 eV at 300 K. The two states' parabolas cross 0.38 eV up, which is the classical barrier to capture without light. Any error in HSE06's gap passes into these energies. This capture is at the level (+3/+2), 3.33 eV above the valence-band top and 3.21 eV below the conduction-band bottom. That isn't among the levels above, since the state at a charge of +2 misses being stable by 0.25 eV where it comes nearest. In that state, with one unpaired electron, it has 6 O at 2.11 Å, where Mg had 6 O at 2.10 Å.", "The charge 0 is stable by only 0.02 eV, which is within this method's error, so it may not be stable at all. HSE06 often makes so wide a gap too narrow, by a few tenths of an eV or, in the widest, by over 2 eV, so levels may lie further from one edge or both than is given, and one just inside the true gap may be missed."], "on DD-RSH-CAM": ["Our DFT code then relaxed the perfect cell and five of the defect's structures in DD-RSH-CAM, on the same lattice. The perfect cell's atoms hardly moved. The valence-band top is the perfect cell's highest level, moved by DD-RSH-CAM's step from its k-point to the true top, and the gap of 8.5 eV is DD-RSH-CAM's by our DFT code. DD-RSH-CAM's share of exact exchange falls from 100% at short range to 33% at long range, which is the inverse of the crystal's electronic permittivity, and is half way between at 0.3 Å.", "At each structure's end our DFT code searched for a lower electronic state, with the net spin free. The atoms were held in that search, so it can miss a state that is lower only once they have moved. For the states that count it found none more than 0.03 eV lower.", "With r²SCAN, VASP also relaxed the states that are stable or nearly so in a larger supercell, of 160 atoms whose images lie 12.6 Å apart, and corrected them likewise. That changed their energies by −0.25 eV at +3, −0.11 eV at +2, −0.06 eV at +1, −0.06 eV at 0 and −0.04 eV at −1. DD-RSH-CAM wasn't run in that cell, and its energies at those charges are given the same changes. Any other charge takes the change of the nearest one that was repeated.", "As the Fermi level rises through the gap, the defect's charge goes from +3 to +1, then −1. (+3/+1) lies 4.74 eV above the valence-band top and 3.78 eV below the conduction-band bottom. It takes more than one electron at once (negative U), and there the charge +2 lies 0.35 eV higher. (+1/−1) lies 7.22 eV above the valence-band top and 1.31 eV below the conduction-band bottom. It takes more than one electron at once, but there the charge 0 lies 0.05 eV higher, so near that a negative U isn't shown.", "Counting from the valence-band top, the study from r²SCAN's energies, in HSE06's gap of 6.5 eV, has (+3/+1) at 3.04 eV; (+1/0) at 5.98 eV; (0/−1) at 6.16 eV. That puts (+3/+1) 3.50 eV, (+1/0) 0.55 eV and (0/−1) 0.38 eV below HSE06's conduction-band bottom.", "At a charge of +3, it has 6 O at 1.97 Å, where Mg had 6 O at 2.10 Å. At a charge of +1, it has 6 O at 2.21 Å, where Mg had 6 O at 2.10 Å. At a charge of −1, it has 4 O at 2.17 to 2.63 Å, where Mg had 6 O at 2.10 Å (of which 2 O are now 2.65 to 2.68 Å away), and lies 0.5 Å off the site.", "The defect's own relaxation in DD-RSH-CAM gained 0.05 eV at +3, 0.05 eV at +2, 0.01 eV at +1, 0.04 eV at 0 and 0.06 eV at −1.", "The following capture's numbers are only for information, and aren't settled, since one of its two states isn't counted as stable. At a charge of +1 the defect can capture a hole from the valence-band top, which frees 4.39 eV. The atoms then move, by 1.2 amu^½ Å in mass-weighted distance, and give 1.48 eV to phonons, so the emission peaks at 2.91 eV. Of that relaxation, 0.51 eV is the correction for the cell's size, mostly for the ions' polarisation beyond it. The motion and its forces are only those within the cell. By the forces that set off that motion, the phonons' mean energy is 76 meV, and so the Huang–Rhys factor is 19. That makes the band 0.79 eV wide at half its height in the cold, and 0.83 eV at 300 K. The two states' parabolas cross 1.4 eV up, which is the classical barrier to capture without light. Any error in DD-RSH-CAM's gap passes into these energies. This capture is at the level (+2/+1), 4.39 eV above the valence-band top and 4.13 eV below the conduction-band bottom. That isn't among the levels above, since the state at a charge of +2 misses being stable by 0.35 eV where it comes nearest. In that state, with one unpaired electron and 48% of the atoms' spin on one Sb and two O, it has 6 O at 2.10 Å, where Mg had 6 O at 2.10 Å.", "In our tests on oxides of Zn, Cd or main-group metals, DD-RSH-CAM's gap was usually wider than the measured one, in nine of them by 0.7 eV on average. So this gap may be too wide, and levels may lie nearer one edge or both than is given."]}, "run_times": ["HSE06 single point, with a search for lower states, in our DFT code, 2 runs (78 atoms): 92 to 170 s each on 8 vCPUs (AMD EPYC).", "HSE06 relaxation, with a search for lower states, in our DFT code, 6 runs (78 atoms): 87 to 1,211 s each on 8 vCPUs (AMD EPYC, Intel Xeon).", "HSE06 band edges of the host in our DFT code (2 atoms): 5 s on 16 vCPUs (AMD EPYC).", "DD-RSH-CAM single point, with a search for lower states, in our DFT code, 2 runs (78 atoms): 275 to 481 s each on 8 vCPUs (AMD EPYC).", "DD-RSH-CAM relaxation, with a search for lower states, in our DFT code, 6 runs (78 atoms): 150 to 1,688 s each on 8 vCPUs (AMD EPYC, Intel Xeon).", "DD-RSH-CAM band edges of the host in our DFT code (2 atoms): 6 s on 16 vCPUs (AMD EPYC).", "HSE06 single point of a reference in our DFT code, 2 runs (2 atoms): 24 to 36 s each on 8 vCPUs (AMD EPYC).", "r²SCAN single point, with a search for lower states, in our DFT code, 5 runs (78 atoms): 30 to 185 s each on 8 vCPUs (AMD EPYC, Intel Xeon).", "r²SCAN single point of a reference in our DFT code, 2 runs (2 atoms): 4 to 5 s each on 8 vCPUs (AMD EPYC).", "G₀W₀ of the host in our DFT code (2 atoms): 4 s on 32 vCPUs (AMD EPYC).", "G₀W₀ of a doped supercell in our DFT code, 3 runs (78 atoms): 148 to 749 s each on 16 vCPUs (Intel Xeon)."]}